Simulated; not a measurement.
{"formula": "Mg2Ir5PtB2", "space_group": "P4/mbm", "property": "orbital make-up of the electronic states", "method": {"name": "r²SCAN, with Löwdin's projections of the states", "program": "our DFT code", "known_error": "In our tests on 61 crystals, our DFT code and VASP agreed within 0.05 eV on a centre and 1 point on a share nine times in ten, but another choice of orbitals often changes a share by 10 to 60% of itself, and typically moves a centre by 0.1 eV, or by 0.3 for an early metal's d and 0.7 for a metal's p."}, "notes": ["Our DFT code projects the states on free atoms' orbitals, made orthogonal by Löwdin's method, and our own script averages over energy, so counts and shares are approximate.", "A shell's centre is the mean energy of the middle 80% of its filled states, over all its element's atoms, and its marks are the means around their 10% and 90% points. Its count includes its share of the bonds, so a formally empty shell has one too.", "Energies are from the Fermi level, and states are counted down to −12 eV, or −17 for B 2p. A shell may have gaps between its marks, so its centre is a mean and needn't be a level. Weight in a distant band can pull a mark far out, and the centre too.", "Densities of states are of both spins, and are converged to about 5%, except beside narrow peaks and in dips. Those at the Fermi level are averaged over about 0.1 eV, so beside a steep edge they take in its tail.", "The rest of the states lies in shells that aren't named, such as most elements' outer s, or in no orbital, as between the atoms. Most metals' empty p shells aren't projected on, so their neighbours' counts and shares take in part of that weight.", "These states are calculated without spin–orbit coupling, which would split Ir 5d and Pt 5d."], "values": {"filled_shells": {"Ir 5d": {"electrons_per_atom": 8.1, "centre_eV": -3.35, "lower_mark_eV": -6.5, "upper_mark_eV": -1.0}, "Pt 5d": {"electrons_per_atom": 8.8, "centre_eV": -3.79, "lower_mark_eV": -6.1, "upper_mark_eV": -0.7}, "B 2p": {"electrons_per_atom": 2.6, "centre_eV": -5.47, "lower_mark_eV": -8.0, "upper_mark_eV": -1.7}}, "states_at_the_fermi_level_per_eV_per_atom": 0.54, "mean_states_per_eV_per_atom_in_ranges_from_the_fermi_level": {"−1.5 to 0 eV": 0.72, "−0.3 to 0 eV": 0.59, "0 to 0.3 eV": 0.55, "0 to 1.5 eV": 0.37}, "shares_at_the_fermi_level_percent": {"Ir 5d": 58, "Pt 5d": 23, "B 2p": 7, "the rest": 12}, "states_at_the_fermi_level_per_eV_per_atom_of_its_element": {"Ir 5d": 0.63, "Pt 5d": 1.22, "B 2p": 0.18}}, "structure": {"cell": {"a": 9.584, "c": 2.917}, "sites": [["Mg", "4g", 0.1776, 0.6776, 0], ["Ir", "2c", 0, 0.5, 0.5], ["Ir", "8j", 0.0721, 0.223, 0.5], ["Pt", "2a", 0, 0, 0], ["B", "4g", 0.3772, 0.8772, 0]], "relaxed_in": "r²SCAN", "starting_structure": "a calculated one from the Alexandria database"}, "ground_state": {"method": "r²SCAN", "program": "our DFT code", "energy_above_hull_meV_per_atom": 66, "magnetic_order": "none"}, "notes_on_the_results": {"notes": ["Within 1.5 eV of the Fermi level the density of states, per eV and atom and averaged over about 0.1 eV, is highest (1.02) at −1.20 eV. Within 1.5 eV of the Fermi level it is lowest (0.26) at +0.60 eV."]}, "run_times": {"this_property": ["Our DFT code, r²SCAN single point with density of states (20 atoms, 192 k-points, 1,078-point k-mesh for the density of states): 50 s on 16 vCPUs (Intel Xeon)."]}}